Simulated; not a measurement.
{"material": "amorphous Al₆₉Hf₃₁ oxynitride with 20% N", "nominal_atomic_percent": {"Al": 27.55, "Hf": 12.38, "N": 12.01, "O": 48.06}, "how_its_cells_were_made": "The learned potential PET-MAD-S 1.6 cooled 6 melts of about 100 atoms (starting temperature 4000 to 4400 K) at 89 to 97 K/ps, with its pressure corrected to DFT's, to 45% of their starting temperature, and then to 300 K in a few ps. VASP, in r²SCAN+rVV10 without spin, then relaxed each glass's atoms and volume at 0 K. Springs kept the hot anions from pairing. So fast a quench leaves more disorder than a real glass has, and the composition may really crystallise or unmix.", "cell": "Number 1 of 6. One cell's values scatter about the glass's.", "atoms_in_the_cell": {"Al": 28, "Hf": 12, "N": 12, "O": 48}, "structure": {"method": "A learned potential's quench, last relaxed in r²SCAN+rVV10 by our DFT code.", "cubic_cell_side_angstrom": 10.42, "positions_angstrom": {"Al": [[1.67, 8.62, 0.47], [10.29, 7.57, 4.14], [5.06, 8.56, 0.59], [0.36, 5.01, 7.66], [5.43, 6.78, 7.68], [10.01, 2.9, 1.84], [7.91, 8.85, 5.83], [1.36, 5.8, 2.48], [3.79, 9.42, 9.03], [8.44, 1.58, 4.76], [1.0, 0.54, 9.09], [5.19, 9.02, 6.22], [8.42, 3.68, 6.22], [7.97, 6.3, 6.38], [7.02, 4.44, 8.99], [1.69, 3.55, 10.34], [3.4, 6.25, 0.14], [5.39, 1.51, 2.84], [7.43, 6.63, 0.83], [3.67, 4.91, 8.39], [0.88, 10.34, 3.05], [8.4, 5.26, 3.46], [7.69, 0.94, 0.7], [2.34, 9.44, 5.96], [9.38, 2.61, 9.28], [2.25, 1.36, 1.4], [10.4, 1.1, 6.56], [8.33, 9.71, 2.99]], "Hf": [[3.95, 4.2, 3.26], [7.08, 3.66, 1.43], [7.47, 0.98, 7.53], [3.68, 1.77, 6.87], [0.11, 8.23, 7.45], [5.87, 7.13, 3.88], [10.28, 5.81, 0.02], [2.84, 6.32, 5.31], [4.68, 1.78, 9.81], [8.72, 9.04, 9.83], [1.38, 3.24, 5.11], [3.71, 9.69, 3.26]], "N": [[0.39, 9.21, 9.61], [9.4, 7.58, 5.78], [2.91, 0.6, 8.76], [4.52, 5.68, 4.33], [9.84, 2.63, 5.41], [9.81, 1.2, 8.26], [8.7, 2.45, 0.58], [0.64, 4.35, 1.3], [6.96, 5.86, 2.41], [2.05, 9.93, 1.71], [3.36, 8.07, 10.28], [6.43, 7.45, 6.01]], "O": [[6.62, 10.02, 6.38], [9.89, 6.14, 3.17], [2.35, 5.1, 9.59], [1.98, 10.09, 4.38], [3.28, 5.48, 1.74], [0.18, 3.95, 9.1], [9.21, 5.06, 7.01], [1.97, 7.8, 6.52], [8.52, 8.7, 7.88], [1.61, 7.18, 3.83], [9.02, 7.32, 0.48], [8.69, 3.66, 2.82], [8.25, 9.81, 1.27], [5.72, 3.25, 2.98], [5.53, 1.48, 7.97], [10.01, 9.2, 3.35], [7.49, 8.57, 3.97], [3.99, 5.89, 7.0], [0.32, 6.52, 8.56], [1.17, 6.97, 1.04], [8.07, 1.0, 3.2], [3.64, 1.34, 2.59], [7.5, 0.31, 9.48], [5.41, 0.1, 3.8], [8.0, 5.1, 10.38], [6.88, 5.71, 7.82], [3.75, 3.21, 8.3], [6.56, 7.88, 0.02], [4.9, 10.18, 10.31], [7.97, 3.15, 8.2], [6.14, 1.58, 1.22], [4.79, 5.88, 9.39], [7.28, 2.34, 5.86], [3.47, 2.88, 5.02], [0.89, 9.98, 6.81], [7.78, 5.03, 5.08], [1.97, 4.69, 3.82], [4.77, 8.46, 7.88], [1.55, 4.83, 6.4], [4.9, 8.26, 2.33], [0.75, 1.74, 2.73], [3.86, 10.29, 6.24], [5.97, 3.52, 10.08], [8.92, 0.17, 5.79], [1.0, 1.81, 0.05], [3.2, 2.72, 0.54], [4.07, 8.26, 4.88], [1.66, 1.92, 6.58]]}}, "density": {"method": "The volume that VASP's r²SCAN+rVV10 gave after the learned potential's quench.", "known_error": "It was 4% from the measured density (root mean square) in 45 oxide glasses and dense films.", "g_per_cm3": 5.63}, "thermal_conductivity": {"method": "Calculated by the harmonic theory of Allen and Feldman, in r²SCAN+rVV10 without spin, by our plane-wave PAW DFT code. That relaxed the cell's atoms again at its volume, to 0.003 eV/Å, and found its force constants by perturbation theory, at 500 eV and Γ. They were interpolated to 4×4×4 wavevectors, with the long-ranged forces of the Born charges. A mode's diffusivity sums its couplings to the others by the heat flux, and we gave that sum's delta function a Gaussian's standard deviation of 1.4 meV, which is four spacings of the lower half of the modes. The modes have Bose–Einstein statistics, and the structure is frozen at every temperature. Anharmonicity, the long free paths of sound waves, any electrons' heat and a film's interfaces are left out.", "known_error": "It usually reads low, and it failed its check on films. For about 55 bulk oxide glasses at room temperature, it gave a median 0.8 of the measured value, and 0.65 to 1.1 for eight in ten. About a quarter of those were measured as diffusivities, which we multiplied by our own heat capacities. For 19 oxide and nitride films the median was 0.8 too, but that range was 0.5 to 1.6, and it predicted the changes between one laboratory's films no better than assuming none. In–Zn and In–Ga–Zn oxides read 0.45 to 0.75, and no oxide of Hf or Zr could be checked. Other temperatures are nearly unchecked, and the cold values can be much lower still, as Si₃N₄'s was at 100 K.", "at_300_k_w_per_m_k": 1.03, "along_x_y_and_z_at_300_k_w_per_m_k": [1.05, 1.08, 0.944], "by_temperature_w_per_m_k": {"100 K": 0.403, "150 K": 0.619, "200 K": 0.793, "250 K": 0.926, "300 K": 1.03, "400 K": 1.16, "500 K": 1.23, "600 K": 1.28}}, "dielectric_response": {"method": "Perturbation theory in r²SCAN+rVV10 by our DFT code, on a shifted 2×2×2 mesh, with the ions' part from the harmonic modes at Γ. One soft mode can dominate that part in a cell.", "known_error": "These weren't themselves checked against measurements. In 356 oxide cells both constants were a median 2% above those of a method in VASP, whose static constant erred by about 25% against measured oxides. That one was 1.6 to 1.8 times too high for five of nine films with much La or Zr, and only 0.4 to 0.6 of the four highest measured constants, those of Nb₂O₅, SrTa₂O₆, LaLuO₃ and a bismuth borate.", "electronic_dielectric_constant": 3.8, "static_dielectric_constant": 14.7, "mean_born_charges_e": {"Al": 2.8, "Hf": 4.67, "N": -2.53, "O": -2.17}}, "run_times": ["r²SCAN+rVV10 relaxation, perturbation theory with a field and Allen–Feldman sums in our DFT code (100 atoms): 514 s on 16 vCPUs (AMD EPYC)."]}